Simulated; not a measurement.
{"formula": "CuGa2AsTe2", "space_group": "I-4m2", "property": "surface energy and band edges", "of": {"face": "(0 0 1)", "termination": "half a plane of Cu, with Te at 1.46 Å beneath it as cut"}, "method": {"name": "r²SCAN+rVV10 on a slab, with HSE06 for the band edges that are marked so", "program": "dft", "known_error": "In our tests on ten faces, ionisation energies were on average 0.4 eV off in HSE06 and 0.8 in r²SCAN, and up to 1.1 and 1.7 too low (MgO), and seven faces' affinities 0.3 and 0.4 eV off on average, and up to 0.9 and 1.2; the surface energy is untested."}, "notes": ["The cut leaves half of one plane on each side, and a face that ends in a whole plane can have very different values.", "The cut breaks 11.7 Cu–Te (2.53 Å) bonds per nm², for the two new faces together.", "The slab is bare and stoichiometric. A learned potential (PET-OMat) chose its cut and starting positions, from which r²SCAN+rVV10 relaxed it, with its middle held. A reconstruction may have been missed.", "The remaining notes are on the crystal's structure and ground state.", "The ground state's two gaps alone don't show whether spin–orbit coupling has inverted the bands.", "r²SCAN+rVV10 puts Cu's and Ag's filled d levels too high, so such a compound's gap is typically 0.6 to 1.1 eV too narrow, and can close.", "With spin–orbit coupling a gap in r²SCAN+rVV10 is usually too narrow, unless the bands are inverted, so it needn't be nearer the real one than the gap without."], "caution": "Some of these results are doubtful; see the notes after them.", "structure": {"cell": {"a": 4.141, "c": 17.755}, "sites": [["Cu", "2a", 0, 0, 0], ["Ga", "4e", 0, 0, 0.3266], ["As", "2c", 0, 0.5, 0.25], ["Te", "4f", 0, 0.5, 0.582]], "relaxed_in": "r²SCAN+rVV10", "starting_structure": "a calculated one, made by putting other elements into a structure from the Materials Project or the Crystallography Open Database and relaxing it with the learned potential PET-OMat", "slab": {"atoms": 36, "thickness_A": 26.6, "surface_cell": {"a": 5.86, "b": 5.86, "gamma": 90.0}}}, "values": {"surface_energy_J_per_m2": 0.54, "ionisation_energy_eV": 4.48, "electron_affinity_eV": 4.08, "ionisation_energy_hse06_eV": 4.78, "electron_affinity_hse06_eV": 3.84, "gap_at_face_eV": 0.41, "tensile_surface_stress_averaged_over_directions_N_per_m": -0.1, "outer_atoms_move_out_from_slab_middle_A": {"Cu": -1.21}}, "ground_state": {"method": "r²SCAN+rVV10", "program": "dft", "energy_above_hull_meV_per_atom": 17, "magnetic_order": "none"}, "notes_on_the_results": {"notes": ["Relaxing moves Cu atoms by up to 1.2 Å, so the values are of a face that has rearranged, and may no longer end as it was cut.", "The values leave out spin–orbit coupling, which takes the crystal's gap from 0.41 to 0.26 eV, and can move both band edges. If it inverts the bands, the real face may have states that cross the gap."]}, "run_times": {"this_property": ["The learned potential PET-OMat, first guess at the structure, which DFT may not use (6 atoms): 9 s on 4 vCPUs (AMD EPYC).", "The learned potential PET-OMat, screening and relaxations of candidate slabs, 4 runs (at most 128 atoms): from 27 s (1 face) to 5.0 min (13 faces) on 16 vCPUs (AMD EPYC), summing to 7.0 min.", "r²SCAN+rVV10 relaxation in a fixed cell, 7 runs (cell with vacuum): from 28 s (36 atoms, 16 k-points, 2 steps) to 3.8 min (48 atoms, 27 k-points, 5 steps) on 16 vCPUs, summing to 8.6 min.", "r²SCAN+rVV10 single point, 6 runs: from 24 s (12 atoms, 100 k-points) to 2.1 min (6 atoms, 1,428 k-points) on 4 vCPUs (AMD EPYC), summing to 4.6 min.", "r²SCAN+rVV10 single point, 12 runs: from 22 s (30 atoms, 6 k-points, cell with vacuum) to 2.8 min (36 atoms, 84 k-points, cell with vacuum) on 16 vCPUs (AMD EPYC), summing to 15 min.", "r²SCAN+rVV10 single point with band energies, 3 runs (cell with vacuum): from 69 s (36 atoms, 25 k-points, bands at 28 k-points) to 3.4 min (48 atoms, 56 k-points, bands at 21 k-points) on 16 vCPUs (AMD EPYC), summing to 7.0 min.", "r²SCAN+rVV10 single point with band energies (6 atoms, 147 k-points, bands at 1 k-point): 9 s on 4 vCPUs (AMD EPYC).", "HSE06 single point with band energies (6 atoms, 147 k-points, bands at 4 k-points): 45 s on 16 vCPUs (AMD EPYC).", "HSE06 single point, 4 runs: from 36 s (6 atoms, 147 k-points) to 32 min (30 atoms, 10 k-points, cell with vacuum) on 16 vCPUs (AMD EPYC), summing to 64 min.", "Together these used 27 vCPU-hours.", "These runs were for 5 cuts of its faces together."]}}